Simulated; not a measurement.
{"formula": "Sc4SnTe3", "space_group": "I4/mmm", "property": "Mössbauer parameters", "of": {"nucleus": "119Sn"}, "method": {"name": "r²SCAN+rVV10", "program": "dft", "known_error": "In our tests its isomer shifts missed 27 measured ones by 0.12 mm/s on average, and its splittings were typically a quarter off, and too large for tin(II)."}, "notes": ["The parameters are for atoms at rest. Velocities are for the γ ray of 23.87 keV. The splitting has the sign of eQVzz, for the excited level's tabulated quadrupole moment Q of −132 mb (Stone, IAEA, INDC(NDS)-0833, 2021).", "The isomer shift is against CaSnO₃ or SnO₂, from the density at the nucleus by a straight line that is fitted to the measured shifts of 27 sites. How well it ranks similar crystals hasn't been tested.", "Spin–orbit coupling is left out, which can move the gradients at and beside Sn and Te. In our tests it moved some heavy elements' by next to nothing, and Bi's in Bi₂Se₃ by over half."], "structure": {"cell": {"a": 5.852, "c": 11.783}, "sites": [["Sc", "4c", 0, 0.5, 0], ["Sc", "4e", 0, 0, 0.2411], ["Sn", "2a", 0, 0, 0], ["Te", "2b", 0, 0, 0.5], ["Te", "4d", 0, 0.5, 0.25]], "relaxed_in": "r²SCAN+rVV10", "starting_structure": "a calculated one from the Alexandria database"}, "values": {"sites": {"Sn": {"isomer_shift_mm_per_s": 1.86, "quadrupole_splitting_mm_per_s": 0.37, "Vzz_1e21_V_per_m2": -4.48, "asymmetry": 0, "Vzz_axis": "along c (towards a neighbouring Sc)"}}}, "ground_state": {"method": "r²SCAN+rVV10", "program": "dft", "energy_above_hull_meV_per_atom": 39, "magnetic_order": "none"}, "notes_on_the_results": {"notes": ["By Löwdin's projections, Sn's valence shell holds 1.48 s and 3.55 p electrons, of which the p orbital along the axis of Vzz holds 1.20 electrons, and the two across it 1.18 each on average. These counts move charge from anions to cations, so they compare only between sites with like neighbours, and to about 0.03 electron. In our tests an imbalance of under 0.2 electron followed the gradient poorly. In a few test crystals an s electron was worth about +3.6 mm/s of shift, and a p electron −0.4."]}, "run_times": {"this_property": ["r²SCAN+rVV10 single point with electric field gradients, 2 runs (8 atoms): 17 s (972 k-points) and 25 s (2,025 k-points) on 16 vCPUs (Intel Xeon).", "r²SCAN+rVV10 single point (8 atoms, 432 k-points): 50 s on 4 vCPUs (Intel Xeon).", "Together these used 15 vCPU-minutes."]}}